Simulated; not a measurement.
{"formula": "MoSeS", "space_group": "R3m", "property": "phonon spectrum", "method": {"name": "harmonic phonons by finite displacements in r²SCAN+rVV10", "program": "The DFT code for the forces and phonopy 4.13 for the interpolation, with our own scripts for the force constants and sums", "known_error": "In our tests of r²SCAN on insulators without moments, the highest optical frequency at Γ, without any longitudinal shift, was typically 1.3% from the measured one (91 crystals) and the entropy at 298 K 1.2% (62), with nine in ten within about 6 and 4%, but one soft polar mode was 30% too low."}, "notes": ["The force constants are from frozen waves at 8 distinct wavevectors, on a superlattice that is at least 12 Å across.", "The LO–TO splitting is from Born charges and ε∞ found by perturbation theory with r²SCAN.", "The sums over the modes are given whether or not the crystal survives to each temperature, and leave out anharmonicity and thermal expansion.", "An instability between the calculated wavevectors could be missed, as could a weak one to a uniform strain.", "The Debye temperature is that of a Debye spectrum with the same mean frequency, and can lie far from the usual one, which rests on the sound waves.", "The dispersion's lines are in the reciprocal axes of the conventional cell, and run from Γ up to the wave that doubles the primitive cell. A point with * is interpolated, which is least sure for the lowest branches, and can make a real mode imaginary. At ζ = 0 the longitudinal modes have their shift for that direction.", "Wavevectors q are in the reciprocal axes of the conventional cell."], "caution": "Some of these results are doubtful; see the notes after them.", "values": {"has_imaginary_modes": false, "highest_frequency_cm-1": 442, "optical_frequencies_at_gamma_cm-1": [209, 209, 298, 353, 353, 440], "frequencies_at_zone_boundary_cm-1": {"q = (0, 0, 3/2)": [27, 27, 48, 207, 207, 294, 354, 354, 442], "q = (1/2, 0, 1/2)": [126, 148, 188, 234, 247, 280, 340, 355, 381], "q = (0, 1/2, 1)": [130, 154, 189, 232, 244, 284, 341, 354, 379]}, "dispersion_cm-1": {"(ζ, 0, 0)": {"ζ = 0": [0, 0, 0, 209, 210, 298, 353, 355, 440], "ζ = 3/8*": [119, 130, 185, 230, 246, 279, 343, 358, 384], "ζ = 3/4": [78, 95, 150, 221, 243, 281, 349, 359, 404], "ζ = 9/8*": [45, 58, 85, 211, 222, 289, 353, 356, 430], "ζ = 3/2": [130, 154, 189, 232, 244, 284, 341, 354, 379]}, "(ζ, ζ, 0)": {"ζ = 0": [0, 0, 0, 209, 210, 298, 353, 355, 440], "ζ = 1/6*": [96, 117, 158, 229, 243, 276, 349, 360, 393], "ζ = 1/4": [139, 161, 168, 237, 257, 268, 350, 357, 367], "ζ = 1/3*": [152, 158, 183, 237, 258, 275, 349, 356, 356], "ζ = 1/2": [130, 154, 189, 232, 244, 284, 341, 354, 379]}, "(0, 0, ζ)": {"ζ = 0": [0, 0, 0, 209, 209, 299, 353, 353, 441], "ζ = 3/8*": [10, 10, 18, 209, 209, 298, 353, 353, 441], "ζ = 3/4*": [19, 19, 34, 208, 208, 297, 353, 353, 442], "ζ = 9/8*": [25, 25, 44, 207, 207, 295, 354, 354, 442], "ζ = 3/2": [27, 27, 48, 207, 207, 294, 354, 354, 442]}}, "density_of_states": {"bin_width_cm-1": 25, "percent_of_modes": [0, 1, 2, 3, 5, 9, 7, 5, 4, 15, 6, 8, 0, 9, 17, 5, 2, 1]}, "mean_frequency_cm-1": 249, "mean_frequency_by_element_cm-1": {"Mo": 239, "Se": 194, "S": 313}, "debye_temperature_of_the_mean_frequency_K": 477, "widest_gap_cm-1": 41, "branch_groups": [{"branches": 3, "range_cm-1": [0, 189], "kinetic_energy_percent": {"Se": 51, "Mo": 39}}, {"branches": 2, "range_cm-1": [207, 262], "kinetic_energy_percent": {"Se": 48, "Mo": 28, "S": 24}}, {"branches": 1, "range_cm-1": [268, 299], "kinetic_energy_percent": {"Se": 44, "Mo": 33, "S": 22}}, {"branches": 3, "range_cm-1": [340, 442], "kinetic_energy_percent": {"S": 66, "Mo": 31}}], "zero_point_energy_meV_per_atom": 46.2, "vibrational_free_energy_meV_per_atom": {"50 K": 46, "100 K": 44, "200 K": 32, "298 K": 11, "600 K": -94, "1000 K": -292}, "vibrational_entropy_J_per_K_mol_atoms": {"50 K": 1.6, "100 K": 6.2, "200 K": 16.6, "298 K": 24.7, "600 K": 41.0, "1000 K": 53.4}, "isochoric_heat_capacity_J_per_K_mol_atoms": {"50 K": 3.5, "100 K": 10.5, "200 K": 18.9, "298 K": 21.9, "600 K": 24.1, "1000 K": 24.6}, "isochoric_specific_heat_at_298_K_J_per_g_K": 0.317, "mean_on_site_force_constant_N_per_m": {"Mo": 382, "Se": 198, "S": 199}, "rms_displacement_along_one_axis_at_298_K_Å": {"Mo": 0.067, "Se": 0.076, "S": 0.077}, "rms_displacement_along_one_axis_at_0_K_Å": {"Mo": 0.032, "Se": 0.037, "S": 0.045}, "rms_displacement_by_axis_at_298_K_Å": {"Mo": {"c": 0.079, "perpendicular to c": 0.061}, "Se": {"c": 0.082, "perpendicular to c": 0.072}, "S": {"c": 0.082, "perpendicular to c": 0.075}}}, "measured": ["Measured on MoSSe (Janus 2H-type monolayer, P3m1): highest zone-centre phonon 444 cm⁻¹ (monolayer, 10 K, Raman).", "Measured on MoSSe (Janus 2H-type monolayer, P3m1): highest zone-centre phonon 441 cm⁻¹ (monolayer, 298 K, Raman)."], "structure": {"cell": {"a": 3.241, "c": 19.07}, "sites": [["Mo", "3a", 0, 0, 0], ["Se", "3a", 0, 0, 0.2447], ["S", "3a", 0, 0, 0.4131]], "relaxed_in": "r²SCAN+rVV10", "starting_structure": "a calculated one from the Open Quantum Materials Database"}, "ground_state": {"method": "r²SCAN+rVV10", "program": "dft", "energy_above_hull_meV_per_atom": 7, "magnetic_order": "none"}, "notes_on_the_results": {"notes": ["The optical frequencies at Γ are without the shift of the longitudinal modes, which takes none above the highest.", "The zone's boundary is listed only where a wave doubles the cell. The softest mode there has 47% of its kinetic energy on Mo, 38% on Se and 15% on S, and moves the atoms mostly perpendicular to c.", "The displacements are rough, since they rest on long waves that slide layers, chains or molecules past one another.", "The remaining notes are on the crystal's structure and ground state.", "At its size, the gap in r²SCAN+rVV10 is typically 20 to 40% too narrow, by our tests, and can be under half the real one."]}, "run_times": {"this_property": ["r²SCAN+rVV10 single point, 22 runs: from 6 s (3 atoms, 512 k-points) to 27 s (6 atoms, 256 k-points) on 4 vCPUs (AMD EPYC), summing to 7.3 min.", "r²SCAN+rVV10 single point, 22 runs (12 atoms, 128 k-points): 11 to 21 s each on 16 vCPUs (AMD EPYC), summing to 5.4 min.", "r²SCAN DFPT permittivity and Born charges with their ground state (3 atoms, 338 k-points, further k-points of its own for the field's response): 16 s on 4 vCPUs (AMD EPYC).", "phonopy, phonon spectrum and thermal properties from given force constants (3 atoms): 3 s on 4 vCPUs (AMD EPYC).", "phonopy, phonon density of states from given force constants (3 atoms): 2 s on 4 vCPUs (AMD EPYC).", "phonopy, phonon dispersion from given force constants (3 atoms): 2 s on 4 vCPUs (AMD EPYC).", "Together these used 2.0 vCPU-hours."]}}